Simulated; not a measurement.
{"formula": "SiI4", "space_group": "Pa-3", "property": "relaxed structure and ground state", "method": {"name": "PBE+D3", "program": "dft", "in_general": "The crystal is relaxed with density functional theory in a plane-wave PAW code, using PBE+D3, with spin. That is PBE, a GGA functional, with the D3(BJ) correction for dispersion forces. DFT starts from a learned potential's guess (PET-MAD or PET-OMat) where that lies near the starting structure, and from the starting structure too where the guess goes far. A few collinear magnetic orders are tried wherever a moment survives, and the relaxation keeps the starting symmetry unless such an order lowers it. All this is at 0 K, for perfectly ordered crystals, without zero-point energy, spin–orbit coupling or a Hubbard U.", "caveats": ["Spin–orbit coupling, which is left out, may narrow this gap. In our tests on 207 iodides, pooled over methods from PBE and r²SCAN to hybrids and G₀W₀, it took 0.2 eV off the gap in the median, and up to 0.5."]}, "structure": {"cell": {"a": 11.789}, "sites": [["Si", "8c", 0.1295, 0.1295, 0.1295], ["I", "8c", 0.2493, 0.2493, 0.2493], ["I", "24d", 0.0047, 0.2502, 0.0143]], "relaxed_in": "PBE+D3", "starting_structure": "a measured one from the Crystallography Open Database", "before_relaxation": {"space_group": "Pa-3", "cell": {"a": 11.98}, "sites": [["Si", "8c", 0.1307, 0.1307, 0.1307], ["I", "8c", 0.2471, 0.2471, 0.2471], ["I", "24d", 0.0081, 0.248, 0.02]]}}, "values": {"volume_Å3_per_atom": 40.96, "density_g_per_cm3": 4.34, "formation_energy_eV_per_atom": -0.323, "band_gap_eV": 2.6, "least_direct_gap_eV": 2.6, "magnetic_order": "none"}, "measured": ["Measured at an unlisted temperature: a = 11.980 Å (Monatshefte für Chemie 131, 813, 2000; COD 1525681). The relaxed volume is 4.7% smaller. In the measured cell, the relaxed fractional coordinates put every atom within 0.09 Å of its measured place."], "notes_on_the_results": {"notes": ["Relaxed SiI₄: space group Pa-3, 40 atoms in the primitive cell, 40.96 Å³ per atom, 4.34 g/cm³", "Neighbours: Si has 4 I (1 at 2.45 and 3 at 2.46 Å) [SiI₄ tetrahedron]. I1 has 1 Si at 2.45 Å. I2 has 1 Si at 2.46 Å.", "The strongest bonds, judged by their lengths, form separate SiI₄ groups, and the shortest contact between those is I–I at 4.09 Å.", "Formation energy: −0.323 eV per atom, from Si (space group Fd-3m) and solid I₂ (space group Cmce).", "Magnetism: no moments survive from a start with parallel spins.", "Band gap (PBE+D3): 2.60 eV, direct, at Γ. Spin–orbit coupling, which is left out, may narrow this gap. In our tests on 207 iodides, pooled over methods from PBE and r²SCAN to hybrids and G₀W₀, it took 0.2 eV off the gap in the median, and up to 0.5."]}, "run_times": {"this_calculation": ["PBE+D3 single point (40 atoms, 2×2×2 k-mesh, spin-polarised): 84 s on 4 vCPUs (AMD EPYC).", "PBE+D3 relaxation, 2 runs (40 atoms): 12 s (32 k-points, 2 steps) and 19 s (2×2×2 k-mesh, 6 steps) on 16 vCPUs (AMD EPYC).", "PBE+D3 single point with band energies (40 atoms, 2×2×2 k-mesh, bands at 6 k-points): 16 s on 16 vCPUs (AMD EPYC).", "PBE+D3 single point with band energies (40 atoms, 2×2×2 k-mesh, bands at 2 k-points): 26 s on 4 vCPUs (AMD EPYC).", "s-dftd3, D3 dispersion energies at several volumes (40 atoms): 1 s on 4 vCPUs (Intel Xeon).", "Together these used 20 vCPU-minutes."]}}